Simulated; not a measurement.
{"material": "amorphous SiO₂/largely crystalline HfO₂ with an oxide layer of 75% Ta and 25% Gd", "family": "dipole layers between amorphous silica and largely crystalline hafnia", "design": {"dopant": "Gd", "codopant": "Ta", "share": 75}, "added_cations_1e14_per_cm2": {"Gd": 1.81, "Ta": 5.44}, "method": "Learned potentials made this structure. NEP89 quenched the two films, and PET-MAD relaxed them, and then, with every mass set to 25 u, melted the middle of the stack at 5000 K, held it at 3200 K for 4.5 ps, cooled it to 1400 K in 9 ps and then to 100 K, and relaxed it. r²SCAN in VASP at 420 eV (PAW, Γ point, dipole correction) then relaxed it for up to 12 steps, towards 0.12 eV/Å. Atoms tagged 0 stayed where the potentials put them, and those tagged 2 moved as one body. A threshold shift is the vacuum step of a blank, which is the same stack with a layer of HfO₂, less this stack's. The learned potential is poor for open 4f shells, so it melted Y in place of Gd, and only the DFT relaxation tells the two apart. There Gd is trivalent, with its 4f electrons held in the core, so their levels are left out of the gap. Our DFT code has no PAW file of Eu, Gd or Yb with 4f in the core, so VASP calculated these cells. The undoped ones are our DFT code's.", "check_against_measurements": "This method missed its check: for six elements, differences between mean shifts were 0.32 V off, where 0.25 was allowed and predicting no change gives 0.44. That supports a large change's direction, and not its size. The other quantities are unchecked. Measured with Gd alone, in other stacks: about −0.35 V from a cap of unknown dose, though +0.11 V without the gate's silicon overlayer (Caraveo-Frescas et al., Applied Physics Letters, 2012).", "limits": "There is no silicon channel, gate metal or fixed charge, and the layer was put at the interface by hand. The potentials have no explicit long-range electrostatics. PET-MAD's energies favour large dipoles more than r²SCAN's do, so it probably exaggerates differences between layers. The slab's free faces can set its gap. The melt's height is fixed by an assumed volume for each oxide, which the added thickness mostly repeats.", "note": "This is one small glass. Its step scatters from glass to glass by 0.6 to 1.2 V, depending on the layer, so only the mean of many is a prediction. A state's shares are of its weight inside VASP's PAW spheres, and another division would give other shares.", "zero_of_the_shifts": "The blank only adds HfO₂ to HfO₂, which should shift nothing, yet its vacuum step lies 0.26 ± 0.05 V from that of the stack with no layer, for an unknown cause. So the zero of these shifts is unsure by about that much, and those from the blank were mostly more negative than the measured ones. This layer's mean shift is negative from the blank and positive from the stack with no layer, so the calculation doesn't show which way it moves a threshold.", "threshold_shift_of_all_cells_V": {"mean": -0.2, "standard_error": 0.069, "cells": 125, "mean_from_the_stack_with_no_layer": 0.067}, "r2SCAN": {"vacuum_step_hafnia_less_silica_eV": -1.277, "slab_gap_eV": 3.897, "highest_filled_state_shares": {"O": 0.93, "Si": 0.0, "Hf": 0.07, "Gd": 0.0, "Ta": 0.0}, "lowest_empty_state_shares": {"O": 0.16, "Si": 0.0, "Hf": 0.78, "Gd": 0.0, "Ta": 0.07}, "threshold_shift_V": -0.398, "largest_force_left_eV_per_angstrom": 0.219, "dopants": {"Gd": {"effective_coordination_number": 5.25, "oxygen_bond_angstrom": 2.274, "share_of_its_oxygens_on_Si": 0.33, "share_of_its_oxygens_on_Hf": 0.56}, "Ta": {"effective_coordination_number": 5.32, "oxygen_bond_angstrom": 1.946, "share_of_its_oxygens_on_Si": 0.21, "share_of_its_oxygens_on_Hf": 0.72}}, "Si_O_Si_bridges": 43, "oxygens_on_one_Si": 10, "O_O_bonds": 0}, "structure_from_the_learned_potentials": {"cell_angstrom": [10.5, 10.5, 30.0], "elements": "O O O Si O O O Si Si Si O O O O Si O O O O O O O O O O Si Si O O O Si Si O Si O O Si O O O Si Si Si O Si O O Si O O O O O O O O Si O Si O O Si Si O Si O Si Si O Si O O O Hf O O Hf O O Hf O O O Hf O O Hf Hf Hf O O Hf Hf O O O Hf Hf O O O O O O O Hf O Hf Hf Hf O O O O O O O Hf O O Hf O O Hf O Hf O O O Hf Hf O Hf O O O O O O O O Hf Hf O Gd O O Ta Ta Gd O O O O Ta Ta O Ta O Ta O O O O O O O O O O", "tags": "10011101101011011000001010011010111000100000101001110010001011000011011122122111111212222111221121222212211112121222111122112111111121211222212111111111111111111111111111", "positions_angstrom": [[8.952, 9.577, 12.155], [8.244, 7.063, 5.335], [1.873, 1.411, 7.154], [2.105, 4.391, 10.882], [1.896, 4.633, 12.473], [2.13, 5.911, 10.264], [1.326, 9.439, 7.423], [7.068, 5.954, 10.996], [10.011, 2.95, 9.734], [7.905, 9.722, 8.63], [6.939, 0.473, 15.18], [9.821, 8.393, 6.613], [7.993, 7.232, 11.478], [0.178, 2.951, 17.053], [4.308, 3.884, 6.543], [1.163, 9.243, 12.133], [6.03, 2.97, 10.055], [9.495, 9.501, 8.96], [7.973, 9.884, 5.419], [5.726, 4.216, 5.82], [7.394, 2.097, 5.687], [3.8, 10.243, 7.648], [4.193, 0.3, 15.836], [7.485, 3.846, 7.736], [7.259, 5.815, 9.406], [7.238, 3.66, 6.123], [0.405, 1.994, 6.903], [0.987, 3.258, 10.404], [7.398, 4.498, 11.674], [1.698, 5.361, 7.89], [5.163, 7.618, 12.402], [2.68, 9.256, 8.271], [3.607, 3.84, 10.664], [2.693, 9.422, 11.554], [10.455, 0.253, 14.036], [7.784, 0.582, 7.749], [1.443, 4.853, 6.359], [3.001, 4.612, 5.849], [6.842, 1.953, 12.432], [8.394, 4.509, 5.345], [8.338, 4.94, 8.594], [3.43, 1.327, 7.544], [1.965, 6.646, 8.829], [0.536, 7.417, 8.886], [7.684, 8.847, 11.49], [4.382, 4.26, 8.147], [9.508, 4.47, 9.553], [0.031, 8.687, 8.016], [7.431, 8.528, 7.592], [2.541, 9.491, 9.908], [3.459, 0.174, 12.17], [6.218, 8.963, 12.302], [0.649, 3.451, 6.266], [0.347, 5.81, 5.556], [7.231, 9.558, 10.081], [4.195, 2.248, 6.456], [9.213, 5.822, 5.871], [9.158, 5.789, 7.498], [7.24, 2.889, 11.186], [9.852, 1.128, 6.023], [1.945, 6.574, 17.711], [10.339, 9.474, 13.059], [8.248, 0.815, 6.195], [3.086, 7.684, 8.21], [8.273, 8.459, 6.176], [10.147, 2.132, 8.299], [1.903, 7.503, 16.381], [4.53, 3.266, 9.474], [3.798, 1.894, 9.016], [9.663, 7.834, 15.477], [3.658, 8.129, 12.082], [5.558, 6.482, 11.304], [9.192, 1.088, 22.39], [5.268, 9.925, 23.09], [4.646, 2.619, 20.479], [3.994, 2.782, 24.288], [5.468, 6.246, 22.778], [9.618, 7.968, 21.942], [7.486, 1.034, 18.024], [3.722, 4.476, 20.243], [7.837, 3.799, 17.947], [5.086, 4.462, 18.75], [3.019, 2.585, 17.819], [2.888, 7.808, 24.034], [3.18, 4.249, 15.286], [1.1, 4.458, 22.595], [5.362, 2.712, 22.748], [7.822, 1.046, 23.926], [0.43, 6.455, 22.578], [7.634, 6.213, 19.284], [7.438, 2.472, 20.137], [8.008, 0.434, 20.038], [2.648, 4.461, 23.897], [3.449, 9.763, 24.483], [8.967, 3.841, 22.088], [7.281, 6.907, 21.761], [0.029, 2.656, 22.855], [3.771, 0.762, 20.215], [6.067, 8.194, 23.579], [6.916, 6.033, 24.275], [3.854, 4.366, 22.252], [6.382, 4.431, 22.371], [5.877, 6.266, 16.693], [8.782, 9.567, 23.888], [1.193, 8.403, 23.125], [9.21, 4.302, 16.398], [1.901, 4.344, 19.39], [3.478, 8.128, 20.398], [5.793, 6.331, 18.625], [8.043, 7.667, 23.449], [4.744, 9.661, 20.937], [9.19, 2.715, 24.407], [4.975, 0.726, 18.548], [1.517, 2.791, 24.46], [1.618, 6.217, 24.339], [1.172, 0.8, 22.919], [9.059, 2.44, 15.324], [8.454, 7.811, 20.205], [7.534, 4.681, 15.069], [10.24, 2.859, 19.822], [10.279, 9.896, 22.326], [3.921, 7.836, 22.376], [6.028, 9.029, 16.885], [6.134, 2.638, 18.428], [6.205, 0.102, 24.665], [6.982, 6.581, 15.22], [9.944, 10.448, 20.312], [8.055, 9.219, 18.737], [5.632, 2.742, 16.534], [0.918, 9.789, 19.128], [8.756, 4.115, 19.891], [2.034, 6.544, 20.73], [7.954, 4.359, 23.773], [4.736, 6.236, 20.577], [6.485, 0.984, 22.361], [10.497, 7.913, 19.175], [7.621, 9.424, 21.226], [6.715, 2.798, 24.256], [9.346, 6.092, 23.785], [3.871, 0.986, 22.412], [4.073, 6.074, 24.297], [3.705, 2.34, 15.829], [2.747, 1.182, 24.058], [1.852, 1.337, 20.019], [5.133, 0.393, 13.423], [0.436, 8.225, 16.417], [9.969, 5.797, 20.684], [1.278, 2.523, 18.571], [7.628, 10.139, 16.701], [6.888, 2.674, 14.631], [10.001, 5.115, 18.237], [0.263, 4.48, 14.941], [3.084, 8.553, 16.422], [10.126, 8.104, 13.948], [0.066, 1.293, 15.727], [0.78, 6.1, 19.221], [2.008, 6.764, 14.939], [1.854, 4.999, 14.321], [4.747, 2.309, 14.101], [4.344, 9.67, 17.333], [5.57, 7.052, 13.862], [8.713, 2.357, 10.575], [9.475, 10.351, 16.439], [4.604, 7.939, 18.685], [8.113, 8.398, 15.597], [1.794, 9.309, 20.864], [2.975, 9.718, 18.826], [9.174, 6.326, 15.826], [1.811, 1.759, 15.248], [0.906, 0.738, 17.666]]}, "structure_after_r2SCAN": {"cell_angstrom": [10.5, 10.5, 30.0], "elements": "O O O Si O O O Si Si Si O O O O Si O O O O O O O O O O Si Si O O O Si Si O Si O O Si O O O Si Si Si O Si O O Si O O O O O O O O Si O Si O O Si Si O Si O Si Si O Si O O O Hf O O Hf O O Hf O O O Hf O O Hf Hf Hf O O Hf Hf O O O Hf Hf O O O O O O O Hf O Hf Hf Hf O O O O O O O Hf O O Hf O O Hf O Hf O O O Hf Hf O Hf O O O O O O O O Hf Hf O Gd O O Ta Ta Gd O O O O Ta Ta O Ta O Ta O O O O O O O O O O", "tags": "10011101101011011000001010011010111000100000101001110010001011000011011122122111111212222111221121222212211112121222111122112111111121211222212111111111111111111111111111", "positions_angstrom": [[8.818, 9.728, 12.05], [8.244, 7.063, 5.335], [1.873, 1.411, 7.154], [2.099, 4.397, 10.894], [1.869, 4.688, 12.466], [2.138, 5.907, 10.254], [1.326, 9.439, 7.423], [6.996, 6.019, 10.983], [10.009, 2.952, 9.736], [7.905, 9.722, 8.63], [6.71, 0.852, 15.082], [9.821, 8.393, 6.613], [7.898, 7.304, 11.499], [-0.104, 3.257, 16.888], [4.308, 3.884, 6.543], [1.032, 9.378, 12.056], [6.031, 3.012, 9.976], [9.495, 9.501, 8.96], [7.973, 9.884, 5.419], [5.726, 4.216, 5.82], [7.394, 2.097, 5.687], [3.8, 10.243, 7.648], [3.941, 0.647, 15.646], [7.485, 3.846, 7.736], [7.272, 5.838, 9.408], [7.238, 3.66, 6.123], [0.405, 1.994, 6.903], [0.982, 3.264, 10.407], [7.299, 4.547, 11.669], [1.698, 5.361, 7.89], [5.026, 7.73, 12.297], [2.68, 9.256, 8.271], [3.601, 3.837, 10.673], [2.567, 9.534, 11.5], [10.292, 0.434, 13.911], [7.784, 0.582, 7.749], [1.443, 4.853, 6.359], [3.001, 4.612, 5.849], [6.701, 2.026, 12.357], [8.394, 4.509, 5.345], [8.338, 4.94, 8.594], [3.43, 1.327, 7.544], [1.965, 6.646, 8.829], [0.536, 7.417, 8.886], [7.564, 8.921, 11.462], [4.382, 4.26, 8.147], [9.506, 4.471, 9.552], [0.031, 8.687, 8.016], [7.431, 8.528, 7.592], [2.456, 9.55, 9.865], [3.299, 0.307, 12.096], [6.09, 9.059, 12.228], [0.649, 3.451, 6.266], [0.347, 5.81, 5.556], [7.147, 9.572, 10.026], [4.195, 2.248, 6.456], [9.213, 5.822, 5.871], [9.158, 5.789, 7.498], [7.196, 2.937, 11.133], [9.852, 1.128, 6.023], [1.71, 7.004, 17.562], [10.199, 9.641, 12.95], [8.248, 0.815, 6.195], [3.086, 7.684, 8.21], [8.273, 8.459, 6.176], [10.147, 2.132, 8.299], [1.699, 7.856, 16.171], [4.509, 3.275, 9.466], [3.798, 1.894, 9.016], [9.456, 8.146, 15.359], [3.524, 8.23, 11.977], [5.478, 6.575, 11.228], [8.828, 1.434, 22.08], [4.904, 10.271, 22.781], [4.363, 2.932, 20.234], [3.63, 3.128, 23.979], [5.103, 6.591, 22.468], [9.268, 8.312, 21.662], [7.259, 1.388, 17.863], [3.442, 4.75, 19.938], [7.577, 4.089, 17.724], [4.864, 4.777, 18.529], [2.82, 2.826, 17.755], [2.524, 8.154, 23.725], [2.898, 4.591, 15.39], [0.736, 4.804, 22.286], [4.997, 3.058, 22.438], [7.458, 1.391, 23.616], [0.066, 6.8, 22.268], [7.342, 6.522, 19.019], [7.132, 2.833, 19.932], [7.639, 0.783, 19.882], [2.284, 4.807, 23.588], [3.085, 10.108, 24.174], [8.612, 4.196, 21.807], [6.909, 7.238, 21.458], [-0.335, 3.002, 22.545], [3.448, 1.114, 19.902], [5.703, 8.539, 23.27], [6.552, 6.379, 23.966], [3.49, 4.711, 21.943], [6.018, 4.777, 22.061], [5.621, 6.561, 16.535], [8.418, 9.912, 23.579], [0.829, 8.749, 22.816], [8.971, 4.626, 16.233], [1.62, 4.705, 19.116], [3.11, 8.478, 20.114], [5.492, 6.664, 18.444], [7.679, 8.013, 23.14], [4.361, 10.005, 20.658], [8.826, 3.061, 24.098], [4.78, 0.994, 18.337], [1.153, 3.137, 24.15], [1.254, 6.562, 24.029], [0.808, 1.145, 22.61], [8.847, 2.762, 15.106], [8.127, 8.129, 19.952], [7.362, 5.063, 14.915], [9.982, 3.218, 19.691], [9.915, 10.241, 22.017], [3.557, 8.181, 22.067], [5.774, 9.315, 16.561], [5.887, 2.964, 18.211], [5.841, 0.448, 24.356], [6.786, 6.929, 15.139], [9.579, 10.767, 19.989], [7.619, 9.526, 18.543], [5.372, 3.066, 16.33], [0.549, 10.102, 18.815], [8.464, 4.453, 19.659], [1.619, 6.922, 20.529], [7.59, 4.705, 23.464], [4.321, 6.561, 20.267], [6.121, 1.33, 22.052], [10.1, 8.24, 18.876], [7.331, 9.741, 21.048], [6.351, 3.144, 23.946], [8.982, 6.437, 23.476], [3.507, 1.332, 22.102], [3.709, 6.419, 23.987], [3.468, 2.656, 15.661], [2.383, 1.527, 23.749], [1.514, 1.624, 19.813], [4.969, 0.634, 13.359], [0.252, 8.632, 16.24], [9.604, 6.158, 20.428], [1.005, 2.859, 18.403], [7.387, 10.45, 16.571], [6.639, 3.064, 14.433], [9.724, 5.4, 18.048], [-0.02, 4.832, 14.788], [2.895, 8.881, 16.129], [9.944, 8.274, 13.823], [-0.167, 1.607, 15.528], [0.468, 6.467, 19.0], [1.768, 7.044, 14.774], [1.64, 5.236, 14.257], [4.452, 2.631, 13.917], [4.118, 9.969, 17.129], [5.362, 7.186, 13.77], [8.683, 2.394, 10.577], [9.24, 10.688, 16.351], [4.358, 8.322, 18.46], [7.921, 8.757, 15.398], [1.39, 9.585, 20.523], [2.648, 10.06, 18.554], [8.95, 6.685, 15.835], [1.551, 2.184, 15.033], [0.703, 1.086, 17.414]]}, "run_times": ["melt and quench of 2 cells with the learned potential PET-MAD, 64 runs (170 atoms): 2,797 to 6,468 s each on 4 vCPUs (AMD EPYC, Intel Xeon).", "r²SCAN relaxation in VASP, 127 runs (170 atoms): 1,144 to 11,300 s each on 16 vCPUs (AMD EPYC, Intel Xeon).", "HSE06 single point in VASP, 4 runs (170 atoms): 1,618 to 2,633 s each on 16 vCPUs (AMD EPYC)."]}